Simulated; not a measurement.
{"formula": "RuIrO4", "space_group": "Cmmm", "property": "surface energy and work function", "of": {"face": "(0 1 0)", "termination": "O, with RuIrO2 at 1.22 Å beneath it as cut"}, "method": {"name": "r²SCAN on a slab", "program": "dft", "known_error": "In our r²SCAN tests on four faces of Fe and Ni, work functions were 0.25 to 1.0 eV too low, and Fe's mean surface energy matched measurement; other magnets' are untested."}, "notes": ["The slab was started in the crystal's magnetic order, and no other was tried at the face.", "The surface stress is rough: in our test on one face of a metal, it went from 0.8 to 1.9 N/m with the mesh and the thickness.", "The moments are sizes, for each element's outermost atoms, however deep those lie. Each is within a sphere whose radius is about 0.4 of its atom's shortest bond, so a change in that bond at the face changes the value by that alone.", "The cut breaks 10.0 Ru–O (1.95 Å) bonds per nm², for the two new faces together.", "The slab is bare and stoichiometric. A learned potential (PET-OMat) chose its cut and starting positions, from which r²SCAN relaxed it. A reconstruction may have been missed, and no other thickness was tried.", "The values leave out spin–orbit coupling.", "The remaining notes are on the crystal's structure and ground state.", "Without a U, r²SCAN can turn an insulating oxide or halide with moments into a metal.", "The magnetic orders were compared without spin–orbit coupling, which is strong on Ru, and can change which is lowest.", "r²SCAN can give a metal moments that are too large, or that the real one lacks, and can choose the wrong order."], "values": {"surface_energy_J_per_m2": 1.57, "work_function_eV": 5.98, "tensile_surface_stress_averaged_over_directions_N_per_m": 1.4, "outer_atoms_move_out_from_slab_middle_A": {"O": 0.02}, "moment_within_spheres_of_topmost_atoms_μB": {"Ru": 0.46}, "their_moment_within_spheres_in_the_crystal_μB": {"Ru": 0.5}}, "structure": {"cell": {"a": 6.348, "b": 6.344, "c": 3.137}, "sites": [["Ru", "2a", 0, 0, 0], ["Ir", "2c", 0.5, 0, 0.5], ["O", "4h", 0.1919, 0, 0.5], ["O", "4i", 0, 0.307, 0]], "relaxed_in": "r²SCAN", "starting_structure": "a calculated one from the Open Quantum Materials Database", "slab": {"atoms": 48, "thickness_A": 12.7, "surface_cell": {"a": 6.27, "b": 7.08, "gamma": 63.7}}}, "ground_state": {"method": "r²SCAN", "program": "dft", "energy_above_hull_meV_per_atom": 0, "magnetic_order": "antiferromagnetic"}, "run_times": {"this_property": ["The learned potential PET-OMat, first guess at the structure, which DFT may not use (12 atoms): 9 s on 4 vCPUs (Intel Xeon).", "The learned potential PET-OMat, screening and relaxations of candidate slabs, 3 runs (at most 96 atoms): from 55 s (1 face) to 6.2 min (13 faces) on 16 vCPUs, summing to 8.3 min.", "r²SCAN relaxation in a fixed cell, 3 runs (spin-polarised, cell with vacuum): from 82 s (48 atoms, 36 k-points, 5 steps) to 3.5 min (48 atoms, 36 k-points, 12 steps) on 16 vCPUs (AMD EPYC), summing to 7.1 min.", "r²SCAN single point, 6 runs (spin-polarised): from 36 s (12 atoms, 1,500 k-points) to 3.7 min (36 atoms, 100 k-points, cell with vacuum) on 16 vCPUs (AMD EPYC), summing to 9.4 min.", "Together these used 6.6 vCPU-hours.", "These runs were for 3 cuts of its faces together."]}}